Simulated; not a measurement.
{"material": "amorphous SiO₂/largely crystalline HfO₂ with an oxide layer of 50% Dy and 50% Pr", "family": "dipole layers between amorphous silica and largely crystalline hafnia", "design": {"dopant": "Pr", "codopant": "Dy", "share": 50}, "added_cations_1e14_per_cm2": {"Dy": 3.63, "Pr": 3.63}, "method": "Learned potentials made this structure. NEP89 quenched the two films, and PET-MAD relaxed them, and then, with every mass set to 25 u, melted the middle of the stack at 5000 K, held it at 3200 K for 4.5 ps, cooled it to 1400 K in 9 ps and then to 100 K, and relaxed it. r²SCAN in our DFT code at 500 eV (PAW, Γ point, dipole correction) then relaxed it for up to 12 steps, towards 0.12 eV/Å. Atoms tagged 0 stayed where the potentials put them, and those tagged 2 moved as one body. The undoped stacks' and crystalline oxides' values were calculated beforehand in our DFT code, with the same PAW files. A threshold shift is the vacuum step of a blank, which is the same stack with a layer of HfO₂, less this stack's. The learned potential is poor for open 4f shells, so it melted Y in place of Dy, and only the DFT relaxation tells the two apart. There Dy is trivalent, with its 4f electrons held in the core, so their levels are left out of the gap. The learned potential is poor for open 4f shells, so it melted La in place of Pr, and only the DFT relaxation tells the two apart. There Pr is trivalent, with its 4f electrons held in the core, so their levels are left out of the gap.", "check_against_measurements": "This method missed its check: for six elements, differences between mean shifts were 0.32 V off, where 0.25 was allowed and predicting no change gives 0.44. That supports a large change's direction, and not its size. The other quantities are unchecked. Measured with Dy alone, in other stacks: about −0.25 V from a 1 nm cap, of which an unknown share reached the interface (Van Elshocht et al., Journal of Vacuum Science and Technology B 27, 209, 2009). No measured shift was compared for Pr.", "limits": "There is no silicon channel, gate metal or fixed charge, and the layer was put at the interface by hand. The potentials have no explicit long-range electrostatics. PET-MAD's energies favour large dipoles more than r²SCAN's do, so it probably exaggerates differences between layers. The slab's free faces can set its gap. The melt's height is fixed by an assumed volume for each oxide, which the added thickness mostly repeats.", "note": "This is one small glass. Its step scatters from glass to glass by 0.6 to 1.2 V, depending on the layer, so only the mean of many is a prediction. A state's shares are as our DFT code divides it among the atoms, and another division would give other shares.", "caution": "Some of these results are doubtful; see the notes after them.", "zero_of_the_shifts": "The blank only adds HfO₂ to HfO₂, which should shift nothing, yet its vacuum step lies 0.26 ± 0.05 V from that of the stack with no layer, for an unknown cause. So the zero of these shifts is unsure by about that much, and those from the blank were mostly more negative than the measured ones.", "threshold_shift_of_all_cells_V": {"mean": -0.549, "standard_error": 0.068, "cells": 128, "mean_from_the_stack_with_no_layer": -0.284}, "r2SCAN": {"vacuum_step_hafnia_less_silica_eV": -2.224, "slab_gap_eV": 3.339, "highest_filled_state_shares": {"O": 0.95, "Si": 0.04, "Hf": 0.0, "Dy": 0.0, "Pr": 0.01}, "lowest_empty_state_shares": {"O": 0.4, "Si": 0.0, "Hf": 0.6, "Dy": 0.0, "Pr": 0.0}, "threshold_shift_V": 0.534, "largest_force_left_eV_per_angstrom": 0.053, "dopants": {"Dy": {"effective_coordination_number": 5.68, "oxygen_bond_angstrom": 2.277, "share_of_its_oxygens_on_Si": 0.29, "share_of_its_oxygens_on_Hf": 0.71}, "Pr": {"effective_coordination_number": 6.07, "oxygen_bond_angstrom": 2.473, "share_of_its_oxygens_on_Si": 0.42, "share_of_its_oxygens_on_Hf": 0.58}}, "Si_O_Si_bridges": 43, "oxygens_on_one_Si": 10, "O_O_bonds": 0}, "structure_from_the_learned_potentials": {"cell_angstrom": [10.5, 10.5, 29.0], "elements": "O O O O O O O O O Si O O Si Si O Si Si Si O O O O O O O Si O O O O O Si O O O O O O O O O O Si Si Si O Si O O O Si O O O Si Si O O Si Si Si O Si O Si Si O O Si O Si Si O Hf O O O O O O O Hf Hf O O O Hf Hf O Hf O O O Hf Hf O Hf O O O Hf O O O O O O Hf O O O O Hf O O Hf O Hf Hf O O O O Hf O Hf O O O O O Hf O Hf Hf O Hf Hf O Hf O Hf O O O O O O O O Dy O Dy Dy O O Pr Dy O Pr Pr Pr O O", "tags": "10010001001010111010110111011000110111100011001000000010111011111011000022212112122111212112221111111212121121222111112212211211122222122122212211111111111111111111", "positions_angstrom": [[2.486, 2.684, 10.057], [7.977, 2.748, 6.79], [0.426, 9.484, 7.372], [4.012, 5.03, 13.708], [2.584, 2.646, 5.662], [4.185, 0.449, 6.124], [9.515, 9.741, 5.186], [1.613, 5.687, 9.788], [2.039, 4.202, 7.689], [7.746, 1.691, 7.986], [7.768, 10.177, 11.823], [6.371, 1.012, 7.529], [2.003, 1.225, 9.426], [0.568, 9.525, 5.746], [9.543, 7.338, 17.627], [5.222, 4.818, 9.656], [1.604, 5.748, 11.373], [9.56, 9.828, 8.16], [5.51, 0.515, 10.138], [1.297, 8.131, 5.248], [8.637, 6.002, 10.061], [2.782, 0.068, 10.173], [8.597, 4.931, 5.548], [8.546, 7.809, 11.803], [7.491, 2.168, 9.503], [2.53, 2.787, 11.668], [0.085, 3.268, 6.16], [10.064, 3.992, 14.682], [5.093, 5.561, 11.175], [8.351, 9.051, 7.405], [9.152, 0.88, 7.99], [5.559, 10.349, 6.782], [3.892, 2.52, 12.432], [0.212, 6.382, 11.813], [2.138, 6.81, 7.424], [0.455, 1.142, 10.022], [9.427, 9.339, 9.725], [1.45, 1.808, 12.391], [1.857, 4.287, 12.078], [9.245, 4.48, 8.132], [2.243, 1.184, 7.815], [7.773, 6.522, 7.5], [9.109, 6.329, 11.559], [4.293, 6.171, 12.538], [9.147, 3.828, 6.624], [1.614, 5.299, 5.366], [7.918, 1.086, 12.572], [8.038, 7.598, 5.163], [1.598, 0.23, 5.413], [6.657, 4.666, 8.759], [1.607, 3.85, 6.17], [4.051, 5.562, 8.682], [10.165, 6.702, 6.528], [6.602, 9.758, 5.642], [6.129, 1.981, 10.378], [1.216, 6.734, 6.089], [0.673, 9.872, 12.095], [7.496, 4.066, 14.621], [5.432, 9.414, 9.639], [2.69, 1.112, 6.245], [8.797, 4.922, 14.124], [2.784, 6.688, 11.962], [8.201, 9.02, 10.776], [4.433, 8.596, 10.556], [0.304, 0.856, 11.653], [8.066, 5.465, 8.68], [5.125, 3.222, 10.043], [6.917, 8.756, 9.857], [8.619, 6.443, 6.127], [5.19, 9.317, 8.014], [2.451, 5.576, 8.437], [8.099, 9.102, 5.793], [5.652, 4.0, 22.02], [4.182, 7.5, 23.407], [2.886, 2.253, 23.782], [4.525, 7.189, 18.575], [5.329, 9.25, 23.833], [7.037, 5.644, 20.133], [6.44, 2.135, 16.468], [8.181, 4.001, 21.83], [1.792, 7.734, 18.02], [6.768, 5.75, 22.311], [1.518, 2.253, 22.307], [4.651, 4.16, 18.525], [7.223, 3.963, 18.116], [4.23, 9.345, 19.842], [1.519, 9.252, 22.305], [3.027, 3.837, 19.711], [0.08, 2.25, 23.834], [3.02, 0.484, 19.653], [7.098, 7.531, 18.341], [2.887, 9.255, 23.78], [2.885, 5.756, 23.781], [4.182, 0.5, 23.41], [8.535, 4.117, 19.698], [4.477, 0.572, 17.879], [5.784, 2.297, 18.486], [2.41, 9.472, 15.672], [2.911, 2.443, 15.419], [5.885, 6.093, 16.381], [6.74, 0.175, 15.866], [2.932, 7.502, 21.823], [1.751, 9.356, 20.219], [5.327, 5.749, 23.832], [9.795, 1.323, 17.092], [8.136, 5.753, 23.786], [6.986, 2.233, 20.12], [3.332, 0.641, 16.135], [0.402, 4.002, 22.021], [7.06, 9.268, 20.209], [0.403, 7.502, 22.02], [0.08, 9.252, 23.833], [9.433, 7.501, 23.413], [1.72, 2.206, 20.174], [1.854, 3.779, 18.119], [5.927, 5.712, 18.303], [9.788, 3.949, 17.903], [2.855, 7.707, 19.672], [4.181, 3.999, 23.411], [8.182, 0.501, 21.828], [9.53, 9.431, 19.327], [8.138, 2.253, 23.787], [8.183, 7.5, 21.828], [0.491, 2.291, 18.39], [7.01, 0.352, 18.184], [6.769, 2.252, 22.312], [8.402, 9.522, 15.917], [9.418, 1.549, 12.217], [4.687, 7.482, 13.404], [2.932, 0.502, 21.824], [5.654, 0.502, 22.02], [9.434, 0.5, 23.411], [0.403, 0.501, 22.016], [1.517, 5.753, 22.307], [5.748, 9.133, 18.569], [5.328, 2.25, 23.837], [6.77, 9.251, 22.31], [8.339, 0.473, 19.752], [5.656, 7.5, 22.019], [9.432, 4.001, 23.414], [8.137, 9.254, 23.785], [8.669, 7.558, 19.597], [2.929, 4.002, 21.826], [0.079, 5.752, 23.835], [9.526, 2.181, 19.808], [4.92, 0.511, 14.917], [9.664, 5.801, 19.807], [8.921, 6.354, 14.82], [4.246, 2.126, 19.876], [6.715, 2.077, 11.943], [8.542, 3.025, 16.286], [8.6, 5.14, 12.518], [7.74, 7.481, 16.135], [0.729, 5.795, 17.825], [5.756, 8.955, 16.512], [2.154, 5.75, 20.019], [2.968, 9.393, 12.028], [1.86, 4.123, 14.55], [1.843, 0.719, 17.941], [5.383, 2.911, 14.079], [0.184, 9.427, 17.068], [3.833, 7.251, 15.676], [7.542, 1.109, 14.156], [2.0, 5.761, 15.909]]}, "structure_after_r2SCAN": {"cell_angstrom": [10.5, 10.5, 29.0], "elements": "O O O O O O O O O Si O O Si Si O Si Si Si O O O O O O O Si O O O O O Si O O O O O O O O O O Si Si Si O Si O O O Si O O O Si Si O O Si Si Si O Si O Si Si O O Si O Si Si O Hf O O O O O O O Hf Hf O O O Hf Hf O Hf O O O Hf Hf O Hf O O O Hf O O O O O O Hf O O O O Hf O O Hf O Hf Hf O O O O Hf O Hf O O O O O Hf O Hf Hf O Hf Hf O Hf O Hf O O O O O O O O Dy O Dy Dy O O Pr Dy O Pr Pr Pr O O", "tags": "10010001001010111010110111011000110111100011001000000010111011111011000022212112122111212112221111111212121121222111112212211211122222122122212211111111111111111111", "positions_angstrom": [[2.398, 2.846, 9.934], [7.977, 2.748, 6.79], [0.426, 9.484, 7.372], [4.127, 5.184, 13.581], [2.584, 2.646, 5.662], [4.185, 0.449, 6.124], [9.515, 9.741, 5.186], [1.572, 5.766, 9.741], [2.039, 4.202, 7.689], [7.746, 1.691, 7.986], [7.768, 10.195, 11.83], [6.371, 1.012, 7.529], [2.056, 1.303, 9.409], [0.568, 9.525, 5.746], [9.652, 7.306, 17.049], [5.224, 4.808, 9.598], [1.601, 5.911, 11.311], [9.56, 9.828, 8.16], [5.545, 0.496, 10.121], [1.297, 8.131, 5.248], [8.693, 6.17, 9.953], [2.911, 0.352, 10.34], [8.597, 4.931, 5.548], [8.477, 7.807, 11.834], [7.488, 2.188, 9.493], [2.458, 2.934, 11.529], [0.085, 3.268, 6.16], [10.187, 3.786, 14.382], [5.171, 5.589, 11.081], [8.351, 9.051, 7.405], [9.152, 0.88, 7.99], [5.559, 10.349, 6.782], [3.788, 2.793, 12.355], [0.258, 6.646, 11.733], [2.138, 6.81, 7.424], [0.51, 1.108, 9.933], [9.405, 9.342, 9.737], [1.384, 1.992, 12.305], [1.791, 4.436, 11.974], [9.245, 4.48, 8.132], [2.243, 1.184, 7.815], [7.773, 6.522, 7.5], [9.177, 6.408, 11.456], [4.376, 6.28, 12.366], [9.147, 3.828, 6.624], [1.614, 5.299, 5.366], [7.974, 1.168, 12.412], [8.038, 7.598, 5.163], [1.598, 0.23, 5.413], [6.657, 4.666, 8.759], [1.607, 3.85, 6.17], [4.051, 5.562, 8.682], [10.165, 6.702, 6.528], [6.602, 9.758, 5.642], [6.102, 1.982, 10.312], [1.216, 6.734, 6.089], [0.7, 9.995, 12.142], [7.631, 4.114, 14.316], [5.412, 9.403, 9.629], [2.69, 1.112, 6.245], [9.018, 4.815, 13.82], [2.837, 6.784, 11.874], [8.172, 9.022, 10.778], [4.352, 8.594, 10.471], [0.341, 0.928, 11.563], [8.066, 5.465, 8.68], [5.087, 3.207, 9.972], [6.881, 8.735, 9.887], [8.619, 6.443, 6.127], [5.19, 9.317, 8.014], [2.451, 5.576, 8.437], [8.099, 9.102, 5.793], [5.85, 3.946, 21.403], [4.38, 7.447, 22.79], [3.084, 2.2, 23.165], [4.643, 7.096, 17.984], [5.526, 9.196, 23.216], [7.211, 5.61, 19.545], [6.389, 2.112, 15.99], [8.379, 3.948, 21.213], [1.944, 7.711, 17.384], [6.966, 5.696, 21.694], [1.715, 2.199, 21.69], [4.773, 4.12, 17.969], [7.348, 3.891, 17.558], [4.368, 9.252, 19.291], [1.717, 9.198, 21.688], [3.143, 3.797, 19.091], [0.278, 2.196, 23.217], [3.154, 0.395, 19.047], [7.227, 7.452, 17.742], [3.085, 9.201, 23.163], [3.083, 5.702, 23.164], [4.38, 0.446, 22.793], [8.695, 4.06, 19.121], [4.562, 0.449, 17.359], [5.877, 2.256, 17.972], [2.518, 9.452, 14.98], [3.19, 2.435, 15.139], [6.02, 6.002, 15.831], [6.79, 0.098, 15.424], [3.13, 7.448, 21.206], [1.899, 9.301, 19.604], [5.524, 5.696, 23.216], [9.647, 1.063, 17.023], [8.334, 5.699, 23.169], [7.165, 2.158, 19.514], [3.475, 0.558, 15.614], [0.6, 3.949, 21.404], [7.26, 9.216, 19.591], [0.601, 7.449, 21.403], [0.278, 9.198, 23.216], [9.63, 7.448, 22.796], [1.875, 2.134, 19.576], [1.947, 3.705, 17.534], [6.088, 5.636, 17.728], [9.904, 3.814, 17.35], [2.979, 7.64, 19.056], [4.378, 3.946, 22.794], [8.38, 0.448, 21.211], [9.713, 9.336, 18.769], [8.336, 2.2, 23.17], [8.381, 7.447, 21.211], [0.605, 2.21, 17.92], [7.072, 0.276, 17.598], [6.967, 2.198, 21.696], [8.46, 9.445, 15.392], [9.414, 1.648, 11.937], [4.808, 7.613, 13.169], [3.129, 0.448, 21.207], [5.852, 0.448, 21.404], [9.632, 0.447, 22.794], [0.601, 0.448, 21.4], [1.715, 5.7, 21.69], [5.884, 9.037, 18.037], [5.526, 2.197, 23.22], [6.968, 9.198, 21.693], [8.569, 0.451, 19.038], [5.854, 7.447, 21.402], [9.63, 3.947, 22.797], [8.335, 9.2, 23.168], [8.803, 7.51, 19.004], [3.127, 3.948, 21.209], [0.277, 5.698, 23.218], [9.718, 2.184, 19.402], [5.048, 0.479, 14.361], [9.816, 5.746, 19.2], [9.261, 6.247, 14.479], [4.351, 2.072, 19.302], [6.684, 2.102, 11.885], [8.581, 2.833, 15.804], [8.828, 5.03, 12.219], [7.84, 7.397, 15.535], [0.786, 5.746, 17.249], [5.801, 8.878, 15.989], [2.276, 5.698, 19.412], [3.009, 9.426, 12.073], [1.998, 4.002, 14.243], [1.912, 0.641, 17.335], [5.454, 3.049, 13.878], [0.252, 9.345, 16.471], [3.892, 7.161, 15.336], [7.82, 1.274, 14.024], [2.041, 5.71, 15.46]]}, "notes_on_the_results": {"known_limit": "Where our DFT code holds a lanthanide's 4f shell in the core, it uses pslibrary's PAW files with an added f projector. That projector was set by agreement with VASP, so a repeat in VASP isn't wholly independent. "}, "run_times": ["melt and quench of 2 cells with the learned potential PET-MAD, 64 runs (164 atoms): 3,172 to 6,674 s each on 4 vCPUs (AMD EPYC, Intel Xeon).", "r²SCAN relaxation in our DFT code, 128 runs (164 atoms): 151 to 1,107 s each on 16 vCPUs (AMD EPYC, Intel Xeon).", "HSE06 single point in our DFT code, 4 runs (164 atoms): 592 to 872 s each on 16 vCPUs (AMD EPYC, Intel Xeon)."]}